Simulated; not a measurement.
{"formula": "Np2O5Cl4", "space_group": "P-1", "property": "spin–orbit splittings at the band edges", "method": {"name": "r²SCAN with spin–orbit coupling", "program": "dft", "known_error": "In our tests on 11 semiconductors with no atom heavier than tellurium, r²SCAN's split-off energies were typically 5% under the measured ones (in Carrier and Wei, arXiv:cond-mat/0403409), while its gaps are usually too narrow, and its spin splittings have had only one test against measurement (Sakano et al., arXiv:1205.3005)."}, "notes": ["The bands, and so the gap, were made self-consistent with spin–orbit coupling, with no atom moved.", "The crystal has an inversion, which with time reversal keeps every level twofold, so no band's spins are split.", "Coordinates of k are in the reciprocal axes of the conventional cell.", "The remaining notes are on the crystal's structure and ground state.", "Where empty 5f levels set the gap, that in r²SCAN+rVV10 can be far narrower than a hybrid functional's, and we haven't tested it against measurement.", "With spin–orbit coupling a gap in r²SCAN+rVV10 is usually too narrow, so it needn't be nearer the real one than the gap without."], "caution": "The crystal's structure or ground state is in some doubt; see the notes after the results.", "values": {"r²SCAN_gap_without_the_coupling_eV": 1.05, "r²SCAN_gap_with_the_coupling_eV": 0.7, "valence_top_at": "zone-boundary point k = (0.5, 0, 0)", "conduction_bottom_at": "Γ", "valence_spin_splitting_meV": 0, "valence_spin_splitting_coefficient_α_eV_Å": 0, "conduction_spin_splitting_meV": 0, "conduction_spin_splitting_coefficient_α_eV_Å": 0}, "structure": {"cell": {"a": 5.128, "b": 6.628, "c": 7.659, "alpha": 71.84, "beta": 77.55, "gamma": 85.03}, "sites": [["Np", "2i", 0.091, 0.8927, 0.2639], ["O", "1a", 0, 0, 0], ["O", "2i", 0.194, 0.2585, 0.6407], ["O", "2i", 0.3741, 0.047, 0.191], ["Cl", "2i", 0.1864, 0.792, 0.616], ["Cl", "2i", 0.3479, 0.5813, 0.1893]], "relaxed_in": "r²SCAN+rVV10", "starting_structure": "a calculated one from the Alexandria database"}, "ground_state": {"method": "r²SCAN+rVV10", "program": "dft", "energy_above_hull_meV_per_atom": 104, "magnetic_order": "none"}, "notes_on_the_results": {"notes": ["Without the coupling, the conduction edge at the zone-boundary point k = (0.5, 0, 0.5) has three levels within 52 meV. With it, the second pair of levels there lies 135 meV higher than the first, and the third 159 meV higher. The closest fit to one threefold level has a split-off energy of 141 meV. That doesn't count as a value, since they may be unrelated f levels of Np.", "Without the coupling, the valence edge isn't a threefold level that lies clear of the other bands, so it gets no split-off energy.", "The remaining notes are on the crystal's structure and ground state.", "The crystal's relaxation moved far from the starting structure."]}, "run_times": {"this_property": ["r²SCAN single point (11 atoms, 45 k-points): 28 s on 4 vCPUs (Intel Xeon).", "r²SCAN single point (11 atoms, 180 k-points): 25 s on 16 vCPUs (Intel Xeon).", "r²SCAN single point with band energies, 2 runs (11 atoms, 45 k-points): 7 s (bands at 61 k-points) and 13 s (bands at 170 k-points) on 16 vCPUs (Intel Xeon).", "r²SCAN single point with band energies (11 atoms, 45 k-points, bands at 15 k-points): 29 s on 4 vCPUs (Intel Xeon).", "r²SCAN+SOC single point with band energies (11 atoms, 45 k-points, with a search for the band edges over many further k-points): 2.7 min on 16 vCPUs (AMD EPYC).", "Together these used 59 vCPU-minutes."]}}